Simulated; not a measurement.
{"formula": "Ba2UF8", "space_group": "I4/mmm", "property": "electric field gradients and quadrupole couplings", "method": {"name": "r²SCAN+U (U = 1 eV on uranium)", "program": "dft", "known_error": "In our tests on 74 crystals, none a known magnet or with a U, 83 quadrupole couplings lay typically 10% from the measured ones, but small ones can be far off, and in four salts with nearly degenerate d orbitals Fe's Mössbauer splittings were mostly 1.6 to 3 times too large."}, "notes": ["The gradients are for atoms at rest. Vzz is the tensor's principal value of largest size. A coupling is the size of eQVzz/h, for the isotope's tabulated quadrupole moment Q (Stone, IAEA, INDC(NDS)-0833, 2021).", "Spin–orbit coupling is left out, which can move the gradients at and beside U. In our tests it moved some heavy elements' by next to nothing, and Bi's in Bi₂Se₃ by over half.", "The remaining notes are on the crystal's structure and ground state.", "The ground state's moments on uranium are the spins alone, without the orbital moments that spin–orbit coupling brings. The real moments on uranium, and their order, may be quite different, or they may vanish.", "In our tests on UO₂, CeO₂ and CeF₃, the gap in r²SCAN+U was about 1 to 3 eV too narrow (against the measured gaps in Chen and Kaltsoyannis, J. Phys. Chem. C 126, 11426, 2022; Lukens et al., Chemical Science, 2023; and Itoh et al., Journal of Luminescence, 2009).", "With spin–orbit coupling a gap in r²SCAN+U is usually too narrow, so it needn't be nearer the real one than the gap without.", "r²SCAN+U can choose the wrong magnetic order, or give one to a crystal that really has none."], "caution": "The crystal's structure or ground state is in some doubt; see the notes after the results.", "structure": {"cell": {"a": 6.306, "c": 11.187}, "sites": [["Ba", "4d", 0, 0.5, 0.25], ["U", "2a", 0, 0, 0], ["F", "16m", 0.2082, 0.2082, 0.1213]], "relaxed_in": "r²SCAN+U (U = 1 eV on uranium)", "starting_structure": "a calculated one, made by putting other elements into a structure from the Materials Project or the Crystallography Open Database and relaxing it with the learned potential PET-OMat"}, "values": {"sites": {"Ba": {"Vzz_1e21_V_per_m2": 5.18, "asymmetry": 0.02, "Vzz_axis": "at 55° to its shortest bond (to F)", "isotope": "137Ba", "quadrupole_coupling_size_MHz": 29.6, "highest_NQR_line_MHz": 14.8}, "U": {"Vzz_1e21_V_per_m2": null}, "F": {"Vzz_1e21_V_per_m2": 3.38, "asymmetry": 0.4}}}, "ground_state": {"method": "r²SCAN+U", "program": "dft", "energy_above_hull_meV_per_atom": 48, "magnetic_order": "ferromagnetic", "kind_of_order_is_decided_in_this_method": false}, "notes_on_the_results": {"notes": ["In 10²¹ V/m², Vzz comes out as −7.32 (asymmetry 0.41) at U. That isn't given as a value, since the f shell may be partly filled, and this calculation can't be relied on for which of its orbitals are filled.", "The gradients are those of the magnetic state, whose order, uneven filling of the orbitals or slight distortion can give a site a gradient or an asymmetry that the structure's symmetry forbids. Where it makes a site's atoms differ, the largest is given. Vzz runs from +3.24 to +3.38 at F. An NQR line leaves out the hyperfine field of that order, which would split it.", "The remaining notes are on the crystal's structure and ground state.", "The crystal lies 48 meV per atom above another structure of this formula, one from Alexandria in space group C2/m.", "The magnetic order is undecided, since the lowest states are too close to rank with confidence.", "An order of the f orbitals strains the crystal by up to 1.2% and shifts atoms by up to 0.03 Å, which is averaged out in the structure that is given.", "The electrons with a U may settle in several states, and this is the lowest that a search found in this cell. An order of f orbitals can distort a crystal far more here than it really does."]}, "run_times": {"this_property": ["r²SCAN+U single point with electric field gradients (11 atoms, 180 k-points, spin-polarised): 46 s on 16 vCPUs (Intel Xeon)."]}}